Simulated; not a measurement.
{"formula": "HfTa2Ru", "space_group": "Immm", "property": "orbital make-up of the electronic states", "method": {"name": "r²SCAN, with Löwdin's projections of the states", "program": "our DFT code", "known_error": "In our tests on 61 crystals, our DFT code and VASP agreed within 0.05 eV on a centre and 1 point on a share nine times in ten, but another choice of orbitals often changes a share by 10 to 60% of itself, and typically moves a centre by 0.1 eV, or by 0.3 for an early metal's d and 0.7 for a metal's p."}, "notes": ["Our DFT code projects the states on free atoms' orbitals, made orthogonal by Löwdin's method, and our own script averages over energy, so counts and shares are approximate.", "A shell's centre is the mean energy of the middle 80% of its filled states, over all its element's atoms, and its marks are the means around their 10% and 90% points. Its count includes its share of the bonds, so a formally empty shell has one too.", "Energies are from the Fermi level, and states are counted down to −12 eV, or −17 for Hf 5d and Ta 5d. A shell may have gaps between its marks, so its centre is a mean and needn't be a level. Weight in a distant band can pull a mark far out, and the centre too.", "Densities of states are of both spins, and are converged to about 5%, except beside narrow peaks and in dips. Those at the Fermi level are averaged over about 0.1 eV, so beside a steep edge they take in its tail.", "The rest of the states lies in shells that aren't named, such as most elements' outer s, or in no orbital, as between the atoms. Most metals' empty p shells aren't projected on, so their neighbours' counts and shares take in part of that weight.", "These states are calculated without spin–orbit coupling, which would split Hf 5d and Ta 5d."], "structure": {"cell": {"a": 3.235, "b": 4.509, "c": 9.599}, "sites": [["Hf", "2a", 0, 0, 0], ["Ta", "4j", 0.5, 0, 0.2619], ["Ru", "2c", 0.5, 0.5, 0]], "relaxed_in": "r²SCAN", "starting_structure": "a calculated one from the Alexandria database"}, "values": {"filled_shells": {"Hf 5d": {"electrons_per_atom": 2.9, "centre_eV": -2.53, "lower_mark_eV": -4.5, "upper_mark_eV": -0.7}, "Ta 5d": {"electrons_per_atom": 4.0, "centre_eV": -2.14, "lower_mark_eV": -4.3, "upper_mark_eV": -0.6}, "Ru 4d": {"electrons_per_atom": 7.3, "centre_eV": -2.91, "lower_mark_eV": -4.4, "upper_mark_eV": -1.5}}, "states_at_the_fermi_level_per_eV_per_atom": 0.45, "mean_states_per_eV_per_atom_in_ranges_from_the_fermi_level": {"−1.5 to 0 eV": 0.87, "−0.3 to 0 eV": 0.5, "0 to 0.3 eV": 0.44, "0 to 1.5 eV": 0.74}, "shares_at_the_fermi_level_percent": {"Ta 5d": 49, "Hf 5d": 20, "Ru 4d": 10, "the rest": 21}, "states_at_the_fermi_level_per_eV_per_atom_of_its_element": {"Hf 5d": 0.37, "Ta 5d": 0.44, "Ru 4d": 0.18}}, "ground_state": {"method": "r²SCAN", "program": "our DFT code", "energy_above_hull_meV_per_atom": 74, "magnetic_order": "none"}, "notes_on_the_results": {"notes": ["Within 1.5 eV of the Fermi level the density of states, per eV and atom and averaged over about 0.1 eV, is highest (1.28) at +1.30 eV. Within 1.5 eV of the Fermi level it is lowest (0.38) at +0.65 eV."]}, "run_times": {"this_property": ["Our DFT code, r²SCAN single point with density of states (4 atoms, 12×12×12 k-mesh, 21×21×21 k-mesh for the density of states): 18 s on 16 vCPUs (AMD EPYC)."]}}